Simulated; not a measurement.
{"formula": "CmCuZnP2", "space_group": "P3m1", "property": "relaxed structure and formation energy", "method": {"name": "r²SCAN", "program": "dft", "known_error": "On compounds of Pa to Cm in our tests, with or without rVV10, it missed over 50 measured formation enthalpies by 0.07 to 0.08 eV per atom and 147 volumes by 2.2% on average."}, "notes": ["DFT took every step of the relaxation. No distortion of lower symmetry was looked for, except any that an order of spins or orbitals brings, so the crystal may be unstable against one.", "The values with spin–orbit coupling rest on a further run, with no atom moved and the spins started along c. All the others leave it out. With Pa to Cm we haven't tested the coupling's effect on the formation energy against measurement, and it can differ much between functionals and between programs.", "The hull is built from a list of measured and predicted phases of these elements, in the same method. Most of those were relaxed by a learned potential and then loosely by DFT, which in a few left the potential's cell as it was.", "In our tests the cohesive energies of 22 transition metals missed by 0.4 eV per atom on average, and a compound carries its elements' errors in proportion.", "In our tests the cohesive energies of Th to Cm missed by up to 1 eV per atom.", "The density takes Cm's mass number as 247.", "The states at the Fermi level are averaged over about 0.1 eV.", "A label such as P1 counts that element's sites, in the structure's order.", "Our list of phases has no other structure of this formula, so none was compared.", "Nearly all the compounds of Cm from which the hull is built are copies of like elements' compounds, so a missing competing phase is likelier than usual.", "Curium has no stable isotope, so this crystal is radioactive.", "r²SCAN can choose the wrong magnetic order in a metal."], "caution": "Some of these results are doubtful; see the notes after them.", "structure": {"cell": {"a": 3.982, "c": 6.606}, "sites": [["Cm", "1a", 0, 0, 0], ["Cu", "1b", "1/3", "2/3", 0.3475], ["Zn", "1c", "2/3", "1/3", 0.6094], ["P", "1b", "1/3", "2/3", 0.7253], ["P", "1c", "2/3", "1/3", 0.2467]], "relaxed_in": "r²SCAN", "before_relaxation": {"source": "a guess, made by putting other elements into another crystal's structure, with its cell estimated from like compounds, by learned potentials and a fit to DFT's volumes", "space_group": "P3m1", "cell": {"a": 3.993, "c": 6.639}, "sites": [["Cm", "1a", 0, 0, 0], ["Cu", "1b", "1/3", "2/3", 0.3426], ["Zn", "1c", "2/3", "1/3", 0.6104], ["P", "1b", "1/3", "2/3", 0.7243], ["P", "1c", "2/3", "1/3", 0.2466]]}}, "values": {"formation_energy_eV_per_atom": -0.846, "energy_above_hull_meV_per_atom": 0, "cohesive_energy_eV_per_atom": 4.03, "band_gap_eV": 0.0, "states_at_fermi_level_per_eV_per_atom": 0.04, "unenhanced_sommerfeld_coefficient_mJ_per_K2_per_mol_of_atoms": 0.09, "density_g_per_cm3": 8.02, "volume_Å3_per_atom": 18.14, "magnetic_order": "ferromagnetic", "kind_of_order_is_decided_in_this_method": false, "net_moment_μB_per_formula_unit": 7.0, "formation_energy_with_spin_orbit_eV_per_atom": -0.84, "band_gap_with_spin_orbit_eV": 0.0, "states_at_fermi_level_with_spin_orbit_per_eV_per_atom": 0.04, "dimensions_of_bonding": 3, "is_polar": true, "nearest_neighbours_Å": {"Cu–P": 2.39, "Zn–P": 2.4, "Cm–P": 2.82}, "neighbours": {"Cm": "6 P (3 at 2.82 and 3 at 2.93 Å) and 3 Cu at 3.25 Å [CmP₆ octahedron, angles 86 to 92°]", "Cu": "4 P (3 at 2.39 and 1 at 2.50 Å), 3 Zn at 2.88 Å and 3 Cm at 3.25 Å [CuP₄ tetrahedron, angles 106 to 113°]", "Zn": "4 P (1 at 2.40 and 3 at 2.42 Å) and 3 Cu at 2.88 Å [ZnP₄ tetrahedron]", "P1": "3 Zn at 2.42 Å, 1 Cu at 2.50 Å and 3 Cm at 2.93 Å", "P2": "3 Cu at 2.39 Å, 1 Zn at 2.40 Å and 3 Cm at 2.82 Å"}, "shortest_distances_of_other_pairs_Å": {"Cm–Zn": 3.46, "Cm–Cm": 3.98, "Cu–Cu": 3.98, "Zn–Zn": 3.98}}, "notes_on_the_results": {"notes": ["Through its 6 P, Cm shares edges with 6 Cm, 3 Cu and 3 Zn, and corners with 6 Cu and 6 Zn. Through its 4 P, Cu shares edges with 3 Cm and 3 Zn, and corners with 6 Cm and 6 Cu (Cu–P–Cu 113°). Through its 4 P, Zn shares edges with 3 Cm and 3 Cu, and corners with 6 Cm and 6 Zn (Zn–P–Zn 111°).", "The formation energy is relative to antiferromagnetic distorted double hcp Cm, fcc Cu, hcp Zn and black P (measured enthalpies usually start from red P or else from white P, which lies higher).", "The relaxed crystal is itself among the listed phases, one built by analogy with a form of CeCuZnP₂.", "The magnetic order is undecided, since the lowest states are too close to rank with confidence.", "The gap depends on the order: in r²SCAN and on the same k-points, another state, with opposed spins and no net moment, has a gap of 0.25 eV.", "It has no gap, as the valence and conduction bands overlap, by at least 0.30 eV.", "With spin–orbit coupling it has no gap, as the valence and conduction bands, of both spins together, overlap by at least 0.34 eV. Without it there is none, as they overlap by at least 0.30 eV. The two overlaps come from different k-points, so a change in them needn't all be the coupling's.", "The lowest mixture of other formulas isn't listed, since one of its compounds is held out so that predictions can be checked on it. It counts in the hull as any other does."]}, "run_times": {"relaxation_and_ground_state": ["r²SCAN single point, 5 runs (spin-polarised): from 35 s (5 atoms, 144 k-points) to 3.6 min (5 atoms, 1,536 k-points) on 4 vCPUs (Intel Xeon), summing to 8.0 min.", "r²SCAN single point, 6 runs (spin-polarised): from 53 s (10 atoms, 288 k-points, light settings) to 3.0 min (20 atoms, 384 k-points) on 16 vCPUs, summing to 8.4 min.", "r²SCAN relaxation (5 atoms, 450 k-points, spin-polarised, 7 steps): 82 s on 16 vCPUs (Intel Xeon).", "r²SCAN single point with band energies, 3 runs (5 atoms, 1,536 k-points, spin-polarised): from 37 s (bands at 503 k-points) to 77 s (bands at 502 k-points) on 16 vCPUs, summing to 3.2 min.", "r²SCAN single point with band energies, 3 runs (5 atoms, 1,536 k-points, spin-polarised): from 2.2 min (bands at 33 k-points) to 4.2 min (bands at 24 k-points) on 4 vCPUs (Intel Xeon), summing to 8.9 min.", "r²SCAN single point with density of states (5 atoms, 243 k-points, 1,944-point k-mesh for the density of states, spin-polarised): 73 s on 4 vCPUs (Intel Xeon).", "r²SCAN+SOC single point with density of states (5 atoms, 243 k-points, 1,944-point k-mesh for the density of states): 38 s on 16 vCPUs (AMD EPYC).", "r²SCAN+SOC single point with band energies (5 atoms, 243 k-points, bands at 11 k-points): 2.5 min on 4 vCPUs (Intel Xeon).", "Together these used 5.0 vCPU-hours."]}}